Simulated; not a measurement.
{"material": "amorphous SiO₂/largely crystalline HfO₂ with an oxide layer of 75% Li and 25% Pb", "family": "dipole layers between amorphous silica and largely crystalline hafnia", "design": {"dopant": "Li", "codopant": "Pb", "share": 25}, "added_cations_1e14_per_cm2": {"Li": 5.44, "Pb": 1.81}, "method": "Learned potentials made this structure. NEP89 quenched the two films, and PET-MAD relaxed them, and then, with every mass set to 25 u, melted the middle of the stack at 5000 K, held it at 3200 K for 4.5 ps, cooled it to 1400 K in 9 ps and then to 100 K, and relaxed it. r²SCAN at 500 eV (PAW, Γ point, dipole correction) then relaxed it for up to 12 steps, towards 0.12 eV/Å. Atoms tagged 0 stayed where the potentials put them, and those tagged 2 moved as one body. The undoped stacks' and crystalline oxides' values were calculated beforehand in the DFT code, with the same PAW files. A threshold shift is the vacuum step of a blank, which is the same stack with a layer of HfO₂, less this stack's.", "check_against_measurements": "This method missed its check: for six elements, differences between mean shifts were 0.32 V off, where 0.25 was allowed and predicting no change gives 0.44. That supports a large change's direction, and not its size. The other quantities are unchecked. No measured shift was compared for Li. No measured shift was compared for Pb.", "limits": "There is no silicon channel, gate metal or fixed charge, and the layer was put at the interface by hand. The potentials have no explicit long-range electrostatics. PET-MAD's energies favour large dipoles more than r²SCAN's do, so it probably exaggerates differences between layers. The slab's free faces can set its gap. The melt's height is fixed by an assumed volume for each oxide, which the added thickness mostly repeats.", "note": "This is one small glass. Its step scatters from glass to glass by 0.6 to 1.2 V, depending on the layer, so only the mean of many is a prediction. A state's shares are as the DFT code divides it among the atoms, and another division would give other shares.", "zero_of_the_shifts": "The blank only adds HfO₂ to HfO₂, which should shift nothing, yet its vacuum step lies 0.26 ± 0.05 V from that of the stack with no layer, for an unknown cause. So the zero of these shifts is unsure by about that much, and those from the blank were mostly more negative than the measured ones.", "threshold_shift_of_all_cells_V": {"mean": -0.996, "standard_error": 0.079, "cells": 126, "mean_from_the_stack_with_no_layer": -0.726}, "r2SCAN": {"vacuum_step_hafnia_less_silica_eV": -0.542, "slab_gap_eV": 3.582, "highest_filled_state_shares": {"O": 0.94, "Si": 0.01, "Hf": 0.03, "Pb": 0.0, "Li": 0.02}, "lowest_empty_state_shares": {"O": 0.39, "Si": 0.05, "Hf": 0.0, "Pb": 0.56, "Li": 0.0}, "threshold_shift_V": -1.007, "largest_force_left_eV_per_angstrom": 0.077, "dopants": {"Li": {"effective_coordination_number": 3.04, "oxygen_bond_angstrom": 1.954, "share_of_its_oxygens_on_Si": 0.38, "share_of_its_oxygens_on_Hf": 0.88}, "Pb": {"effective_coordination_number": 3.08, "oxygen_bond_angstrom": 2.302, "share_of_its_oxygens_on_Si": 0.57, "share_of_its_oxygens_on_Hf": 0.43}}, "Si_O_Si_bridges": 43, "oxygens_on_one_Si": 10, "O_O_bonds": 0}, "structure_from_the_learned_potentials": {"cell_angstrom": [10.5, 10.5, 28.0], "elements": "O O Si O O O O O O O Si O O O Si Si O O Si Si O O Si Si O O Si O Si Si O Si Si Si Si Si O Si Si O Si O Si O O O O O Si O O O O O O Si O O O O O O O Si O O Si O O O O O Hf O O Hf O O O O O Hf Hf Hf O Hf O O O O Hf O O O Hf O O Hf Hf O O O O O O O Hf O O O Hf Hf Hf O O O O O O O O Hf O O O Hf Hf Hf O Hf O Hf O O Hf O O O O Hf Hf Hf O O O O O Pb Li Li Li O Li Li Pb Li O", "tags": "0101110100101101000010010111110001110000000001010000111101111101111110002112122122111122222122111122112112122111211221212211211212222112112212211111111111111", "positions_angstrom": [[8.918, 8.432, 8.337], [3.434, 0.042, 12.497], [9.775, 1.052, 7.103], [7.796, 10.181, 10.092], [9.547, 8.446, 10.883], [5.538, 0.702, 11.05], [4.837, 8.443, 7.935], [0.004, 6.141, 12.875], [6.283, 1.078, 8.551], [0.777, 1.049, 6.516], [5.769, 7.345, 11.096], [5.702, 6.305, 5.507], [0.732, 10.451, 10.838], [4.839, 6.698, 9.924], [7.134, 6.383, 6.379], [0.577, 8.887, 11.31], [3.78, 4.45, 5.252], [2.109, 9.531, 5.391], [1.842, 8.138, 6.232], [5.511, 2.351, 7.905], [9.235, 7.655, 14.578], [2.535, 3.349, 7.205], [4.111, 5.93, 5.902], [8.879, 3.302, 10.363], [6.579, 3.515, 7.682], [0.397, 8.785, 12.958], [0.531, 1.256, 9.898], [3.692, 4.81, 12.687], [0.187, 7.411, 13.865], [8.341, 8.682, 9.846], [4.159, 5.885, 7.526], [8.142, 3.76, 7.405], [2.794, 3.078, 8.775], [3.461, 0.835, 13.976], [2.535, 3.902, 13.401], [10.218, 4.544, 12.779], [8.94, 2.442, 6.804], [2.239, 0.499, 6.089], [9.228, 8.556, 6.746], [8.087, 7.658, 5.977], [5.133, 6.892, 8.37], [8.111, 5.044, 6.379], [3.501, 2.99, 5.941], [4.367, 2.756, 8.974], [4.866, 2.257, 6.431], [10.231, 2.453, 10.622], [2.849, 6.98, 5.584], [6.038, 4.101, 13.731], [3.508, 9.333, 8.264], [3.264, 0.193, 7.37], [6.653, 6.576, 7.921], [2.259, 8.384, 7.801], [7.193, 7.67, 10.376], [1.16, 3.849, 12.495], [3.102, 2.399, 13.654], [4.365, 10.081, 11.259], [0.204, 7.961, 6.289], [2.356, 4.373, 9.609], [7.59, 2.309, 10.57], [5.903, 6.282, 12.268], [5.123, 8.703, 11.667], [2.365, 0.237, 15.02], [8.663, 4.085, 8.915], [6.807, 0.952, 10.09], [3.609, 9.807, 9.817], [9.083, 4.392, 11.561], [5.092, 5.354, 13.343], [1.93, 1.781, 9.306], [2.126, 4.634, 14.767], [9.102, 10.183, 6.494], [2.8, 1.732, 5.158], [9.939, 0.973, 8.723], [10.262, 8.061, 22.415], [8.713, 3.282, 17.932], [0.066, 1.506, 16.089], [6.761, 2.814, 22.417], [1.605, 5.012, 19.116], [1.514, 4.107, 22.789], [3.261, 1.338, 21.028], [1.346, 7.292, 14.958], [10.26, 9.313, 20.831], [3.262, 2.812, 22.415], [6.771, 9.723, 18.488], [0.011, 8.72, 18.798], [8.217, 0.517, 19.244], [8.688, 7.875, 16.502], [8.512, 1.668, 22.842], [3.261, 6.589, 21.03], [6.763, 6.588, 21.029], [8.51, 9.357, 22.789], [8.512, 5.476, 21.317], [8.216, 8.197, 18.667], [10.262, 6.591, 21.026], [1.51, 1.666, 22.84], [1.679, 0.774, 17.149], [8.396, 5.494, 19.296], [10.168, 9.304, 16.877], [10.183, 4.924, 18.543], [3.262, 8.062, 22.416], [5.011, 1.666, 22.841], [1.65, 7.853, 10.766], [1.693, 7.892, 19.164], [10.261, 1.34, 21.029], [7.264, 6.347, 16.81], [8.267, 10.439, 14.219], [5.012, 6.916, 22.841], [7.17, 2.304, 18.886], [6.761, 9.312, 20.833], [10.261, 4.063, 20.835], [3.27, 10.064, 17.314], [6.734, 6.509, 18.714], [6.848, 0.556, 15.339], [6.763, 8.061, 22.416], [1.104, 0.016, 18.949], [5.001, 0.69, 14.563], [5.007, 4.107, 22.79], [8.508, 4.108, 22.791], [2.656, 2.264, 17.903], [6.762, 1.339, 21.029], [5.022, 10.413, 19.272], [8.514, 6.916, 22.842], [5.011, 0.226, 21.316], [10.199, 6.786, 17.667], [3.547, 4.8, 17.003], [3.261, 4.062, 20.831], [3.529, 3.902, 18.724], [9.467, 3.063, 15.943], [1.51, 0.227, 21.314], [5.086, 5.451, 19.218], [5.011, 5.477, 21.317], [5.011, 9.356, 22.79], [8.51, 0.227, 21.316], [6.761, 4.061, 20.833], [5.458, 8.043, 18.385], [3.466, 8.643, 18.621], [1.51, 9.357, 22.787], [7.666, 2.405, 15.34], [0.288, 4.473, 16.698], [3.262, 9.311, 20.832], [10.262, 2.812, 22.417], [1.966, 5.829, 16.322], [1.511, 5.477, 21.317], [1.51, 6.916, 22.842], [7.136, 9.255, 16.461], [9.488, 3.927, 14.082], [4.874, 6.135, 14.75], [3.119, 7.451, 16.943], [1.134, 6.143, 9.411], [8.697, 9.051, 13.178], [7.648, 3.306, 13.569], [4.455, 1.169, 18.007], [5.255, 2.824, 18.772], [4.854, 7.264, 16.2], [9.985, 10.449, 15.104], [5.786, 4.353, 15.959], [2.485, 8.797, 15.628], [6.56, 1.063, 17.405]]}, "structure_after_r2SCAN": {"cell_angstrom": [10.5, 10.5, 28.0], "elements": "O O Si O O O O O O O Si O O O Si Si O O Si Si O O Si Si O O Si O Si Si O Si Si Si Si Si O Si Si O Si O Si O O O O O Si O O O O O O Si O O O O O O O Si O O Si O O O O O Hf O O Hf O O O O O Hf Hf Hf O Hf O O O O Hf O O O Hf O O Hf Hf O O O O O O O Hf O O O Hf Hf Hf O O O O O O O O Hf O O O Hf Hf Hf O Hf O Hf O O Hf O O O O Hf Hf Hf O O O O O Pb Li Li Li O Li Li Pb Li O", "tags": "0101110100101101000010010111110001110000000001010000111101111101111110002112122122111122222122111122112112122111211221212211211212222112112212211111111111111", "positions_angstrom": [[8.918, 8.432, 8.337], [3.386, 0.086, 12.398], [9.775, 1.052, 7.103], [7.857, 10.24, 10.072], [9.552, 8.472, 10.884], [5.568, 0.68, 11.048], [4.837, 8.443, 7.935], [0.102, 6.159, 12.737], [6.283, 1.078, 8.551], [0.777, 1.049, 6.516], [5.775, 7.377, 11.077], [5.702, 6.305, 5.507], [0.736, 10.481, 10.833], [4.847, 6.708, 9.923], [7.134, 6.383, 6.379], [0.595, 8.921, 11.285], [3.78, 4.45, 5.252], [2.109, 9.531, 5.391], [1.842, 8.138, 6.232], [5.511, 2.351, 7.905], [9.211, 7.573, 14.396], [2.535, 3.349, 7.205], [4.111, 5.93, 5.902], [8.87, 3.315, 10.354], [6.579, 3.515, 7.682], [0.444, 8.8, 12.923], [0.523, 1.273, 9.894], [3.745, 4.835, 12.522], [0.211, 7.406, 13.779], [8.358, 8.728, 9.836], [4.159, 5.885, 7.526], [8.142, 3.76, 7.405], [2.794, 3.078, 8.775], [3.444, 0.888, 13.857], [2.571, 3.958, 13.242], [10.27, 4.564, 12.692], [8.94, 2.442, 6.804], [2.239, 0.499, 6.089], [9.228, 8.556, 6.746], [8.087, 7.658, 5.977], [5.133, 6.892, 8.37], [8.111, 5.044, 6.379], [3.501, 2.99, 5.941], [4.367, 2.756, 8.974], [4.866, 2.257, 6.431], [10.208, 2.452, 10.625], [2.849, 6.98, 5.584], [6.077, 4.049, 13.554], [3.508, 9.333, 8.264], [3.264, 0.193, 7.37], [6.653, 6.576, 7.921], [2.259, 8.384, 7.801], [7.175, 7.758, 10.345], [1.201, 3.884, 12.317], [3.116, 2.457, 13.535], [4.369, 10.088, 11.23], [0.204, 7.961, 6.289], [2.382, 4.398, 9.574], [7.573, 2.34, 10.576], [5.998, 6.3, 12.213], [5.083, 8.7, 11.68], [2.351, 0.28, 14.883], [8.663, 4.085, 8.915], [6.822, 0.969, 10.087], [3.621, 9.828, 9.798], [9.11, 4.45, 11.494], [5.152, 5.324, 13.214], [1.918, 1.799, 9.305], [2.106, 4.718, 14.568], [9.102, 10.183, 6.494], [2.8, 1.732, 5.158], [9.939, 0.973, 8.723], [10.24, 8.0, 22.205], [8.686, 3.22, 17.744], [0.035, 1.421, 15.909], [6.74, 2.752, 22.207], [1.6, 4.973, 18.888], [1.493, 4.046, 22.579], [3.24, 1.277, 20.818], [1.329, 7.3, 14.905], [10.238, 9.252, 20.621], [3.24, 2.751, 22.205], [6.744, 9.671, 18.282], [-0.029, 8.658, 18.593], [8.203, 0.455, 19.042], [8.636, 7.802, 16.315], [8.49, 1.607, 22.632], [3.24, 6.528, 20.82], [6.741, 6.527, 20.819], [8.488, 9.296, 22.579], [8.49, 5.415, 21.106], [8.192, 8.139, 18.468], [10.241, 6.53, 20.816], [1.489, 1.605, 22.63], [1.662, 0.716, 16.963], [8.372, 5.435, 19.091], [10.086, 9.243, 16.68], [10.163, 4.863, 18.349], [3.24, 8.001, 22.206], [4.989, 1.605, 22.631], [1.667, 7.913, 10.698], [1.658, 7.823, 18.934], [10.239, 1.278, 20.819], [7.196, 6.293, 16.625], [8.231, 10.342, 14.01], [4.99, 6.855, 22.631], [7.148, 2.238, 18.696], [6.739, 9.251, 20.623], [10.239, 4.002, 20.625], [3.235, 9.972, 17.11], [6.707, 6.452, 18.538], [6.84, 0.498, 15.142], [6.741, 8.0, 22.206], [1.083, -0.054, 18.755], [4.98, 0.718, 14.42], [4.986, 4.046, 22.58], [8.486, 4.047, 22.581], [2.635, 2.189, 17.728], [6.74, 1.278, 20.819], [5.009, 10.394, 19.06], [8.492, 6.855, 22.632], [4.99, 0.165, 21.106], [10.156, 6.713, 17.463], [3.544, 4.678, 16.787], [3.24, 4.001, 20.621], [3.517, 3.829, 18.526], [9.47, 2.988, 15.798], [1.488, 0.166, 21.104], [5.06, 5.393, 19.012], [4.99, 5.416, 21.107], [4.989, 9.295, 22.58], [8.488, 0.166, 21.106], [6.739, 4.0, 20.623], [5.446, 8.001, 18.242], [3.444, 8.58, 18.441], [1.488, 9.296, 22.577], [7.69, 2.336, 15.131], [0.304, 4.379, 16.535], [3.24, 9.25, 20.622], [10.24, 2.751, 22.207], [1.975, 5.79, 16.213], [1.489, 5.416, 21.107], [1.488, 6.855, 22.631], [7.082, 9.176, 16.257], [9.544, 3.93, 13.972], [4.916, 6.067, 14.63], [3.192, 7.356, 16.79], [0.984, 6.028, 9.697], [8.657, 8.926, 13.014], [7.696, 3.274, 13.423], [4.434, 1.121, 17.778], [5.242, 2.766, 18.547], [4.966, 7.219, 16.054], [9.946, 10.372, 14.936], [5.797, 4.262, 15.807], [2.583, 8.766, 15.491], [6.57, 1.009, 17.195]]}, "run_times": ["melt and quench of 2 cells with the learned potential PET-MAD, 64 runs (157 atoms): 3,296 to 5,521 s each on 4 vCPUs (AMD EPYC, Intel Xeon).", "r²SCAN relaxation, 126 runs (157 atoms): 100 to 691 s each on 16 vCPUs (AMD EPYC, Intel Xeon).", "HSE06 single point, 4 runs (157 atoms): 333 to 671 s each on 16 vCPUs (AMD EPYC, Intel Xeon)."]}